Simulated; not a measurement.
{"formula": "ZnSbF6", "space_group": "R-3", "property": "orbital make-up of the electronic states", "method": {"name": "r²SCAN, with Löwdin's projections of the states", "program": "our DFT code", "known_error": "In our tests on 61 crystals, our DFT code and VASP agreed within 0.05 eV on a centre and 1 point on a share nine times in ten, but another choice of orbitals often changes a share by 10 to 60% of itself, and typically moves a centre by 0.1 eV, or by 0.3 for an early metal's d and 0.7 for a metal's p."}, "notes": ["Our DFT code projects the states on free atoms' orbitals, made orthogonal by Löwdin's method, and our own script averages over energy, so counts and shares are approximate.", "A shell's centre is the mean energy of the middle 80% of its filled states, over all its element's atoms, and its marks are the means around their 10% and 90% points. Its count includes its share of the bonds, so a formally empty shell has one too.", "What a shell has below the lowest energy that is counted, as in the 2s bands of N, O and F, is left out, so its count can be short.", "In our tests against measurement (in arXiv:1505.05245 and arXiv:2007.11150), r²SCAN put the d states of Zn and Cd 1.6 to 3.2 eV too high.", "Energies are from the Fermi level, and states are counted down to −12 eV, or −17 for Zn 3d and Sb 5s. A shell may have gaps between its marks, so its centre is a mean and needn't be a level. Weight in a distant band can pull a mark far out, and the centre too.", "Densities of states are of both spins, and are converged to about 5%, except beside narrow peaks and in dips. Those at the Fermi level are averaged over about 0.1 eV, so beside a steep edge they take in its tail.", "The rest of the states lies in shells that aren't named, such as most elements' outer s, or in no orbital, as between the atoms. Most metals' empty p shells aren't projected on, so their neighbours' counts and shares take in part of that weight.", "These states are calculated without spin–orbit coupling, which would split Sb 5p."], "caution": "The crystal's structure or ground state is in some doubt; see the notes after the results.", "values": {"filled_shells": {"Zn 3d": {"electrons_per_atom": 9.9, "centre_eV": -5.99, "lower_mark_eV": -7.7, "upper_mark_eV": -4.1}, "Sb 5s": {"electrons_per_atom": 1.3, "centre_eV": -7.33, "lower_mark_eV": -11.2, "upper_mark_eV": -0.1}, "Sb 5p": {"electrons_per_atom": 0.9, "centre_eV": -7.65, "lower_mark_eV": -8.6, "upper_mark_eV": -5.4}, "F 2p": {"electrons_per_atom": 5.6, "centre_eV": -5.86, "lower_mark_eV": -8.4, "upper_mark_eV": -4.5}}, "states_at_the_fermi_level_per_eV_per_atom": 0.3, "mean_states_per_eV_per_atom_in_ranges_from_the_fermi_level": {"−1.5 to 0 eV": 0.083, "−0.3 to 0 eV": 0.22, "0 to 0.3 eV": 0.35, "0 to 1.5 eV": 0.083}, "shares_at_the_fermi_level_percent": {"Sb 5s": 48, "F 2p": 45, "Zn 3d": 1, "the rest": 6}, "states_at_the_fermi_level_per_eV_per_atom_of_its_element": {"Zn 3d": 0.029, "Sb 5s": 1.13, "Sb 5p": 0.01, "F 2p": 0.18}}, "structure": {"cell": {"a": 5.318, "c": 14.139}, "sites": [["Zn", "3a", 0, 0, 0], ["Sb", "3b", 0, 0, 0.5], ["F", "18f", -0.0017, 0.3857, 0.2503]], "relaxed_in": "r²SCAN", "starting_structure": "a calculated one from the Alexandria database"}, "ground_state": {"method": "r²SCAN", "program": "our DFT code", "energy_above_hull_meV_per_atom": 126, "magnetic_order": "none"}, "notes_on_the_results": {"notes": ["Within 1.5 eV of the Fermi level the density of states, per eV and atom and averaged over about 0.1 eV, is highest (0.36) at +0.20 eV. It stays above half of that from −0.23 to +0.38 eV. Within 1.5 eV of the Fermi level it is lowest (0.000) at the upper end of that range.", "The remaining notes are on the crystal's structure and ground state.", "By the formula's charges, its Sb has a partly filled s shell, so in the real crystal those ions may split into two valences and open a gap. In our tests BaBiO₃, SrBiO₃ and BiO₂ were metals with one Bi site, but had gaps in lower forms with two."]}, "run_times": {"this_property": ["Our DFT code, r²SCAN single point with density of states (8 atoms, 8×8×8 k-mesh, 15×15×15 k-mesh for the density of states): 34 s on 16 vCPUs (Intel Xeon)."]}}